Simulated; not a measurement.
{"formula": "CsCdInTe3", "space_group": "C2/c", "property": "the band gap in LAK, TASK, mTASK or HLE17, semilocal stand-ins for a hybrid", "method": {"name": "a meta-GGA made for gaps, starting from the crystal as relaxed in r²SCAN+rVV10", "program": "VASP 6.6.1", "settings": {"functional": "LAK"}, "run_in": "LAK", "in_general": "Each meta-GGA is self-consistent on the ground state's structure and magnetic order, without spin–orbit coupling. Against measured gaps, our mean signed errors for s–p semiconductors and for insulators over 4.5 eV were: TASK +0.1 and −0.5 eV, mTASK +0.4 and +0.5, LAK −0.2 and −2.4, HLE17 −0.3 and −1.7, and r²SCAN −0.6 and −2.5. All were low for oxides with empty d shells, and TASK averaged −0.7 in oxides and fluorides. VASP gives the levels, and our own scripts find the band edges. Any check in GPAW calls Libxc through a wrapper of our own for LAK and HLE17, and makes some of its PAW files afresh."}, "values": {"band_gap_in_LAK_in_eV": 1.93, "excess_of_the_least_direct_gap_over_the_band_gap_in_LAK_in_eV": 0}, "structure": {"cell": {"a": 12.591, "b": 12.591, "c": 24.51, "beta": 97.37}, "sites": [["Cs", "8f", 0.0814, 0.312, 0.0769], ["Cs", "8f", 0.1679, 0.0628, 0.4232], ["Cd", "4e", 0, 0.4394, 0.25], ["Cd", "4e", 0, 0.9353, 0.25], ["Cd", "8f", 0.2479, 0.3126, 0.75], ["In", "8f", 0.0321, 0.3127, 0.8785], ["In", "8f", 0.2181, 0.0626, 0.6218], ["Te", "8f", 0.0753, 0.1877, 0.5509], ["Te", "8f", 0.097, 0.0727, 0.1792], ["Te", "8f", 0.1179, 0.4482, 0.6791], ["Te", "8f", 0.1324, 0.3021, 0.3208], ["Te", "8f", 0.1532, 0.1771, 0.8209], ["Te", "8f", 0.1746, 0.4376, 0.9492]], "relaxed_in": "r²SCAN+rVV10", "starting_structure": "a measured one from the Crystallography Open Database"}, "notes_on_the_results": {"notes": ["Band gap in LAK, by VASP, on the structure that r²SCAN+rVV10 gave: 1.93 eV, direct, at Γ.", "Band gap in r²SCAN+rVV10 itself, by our DFT code in the ground state: 1.73 eV, direct, at Γ."]}, "run_times": {"this_calculation": ["VASP, LAK ground state and band-edge search (48 atoms, 9 k-points): 2.1 h on 60 vCPUs (AMD EPYC)."]}}